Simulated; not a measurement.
{"formula": "Sc3Rh5B2", "space_group": "P4/mbm", "property": "vacancy", "of": {"defect": "Rh vacancy", "site": ["Rh", "2c", 0, 0.5, 0.5], "charge": 0}, "method": {"name": "r²SCAN supercell, relaxed in a fixed cell", "program": "dft", "known_error": "In 25 pure metals the vacancy's energy was 0.3 eV from the measured one on average and up to 1.1 eV off; no alloy or metallic compound was checked, and of magnetic compounds only two oxides, whose O vacancies were 0.3 and 0.9 eV too high."}, "notes": ["It is in a supercell of 60 atoms that repeats every 9.3 Å.", "In the compound the chemical potential of Rh is at most its element's, and wherever it is lower, the vacancy costs less by as much.", "An element's sites are numbered in the order in which the structure lists them."], "structure": {"cell": {"a": 9.447, "c": 3.091}, "sites": [["Sc", "2a", 0, 0, 0], ["Sc", "4g", 0.1747, 0.6747, 0], ["Rh", "2c", 0, 0.5, 0.5], ["Rh", "8j", 0.0714, 0.2231, 0.5], ["B", "4g", 0.3772, 0.8772, 0]], "relaxed_in": "r²SCAN", "starting_structure": "a measured one from the Crystallography Open Database"}, "values": {"formation_energy_with_its_atom_put_in_its_element_eV": 2.52, "the_same_with_no_atom_moved_eV": 2.9, "element_as": "fcc Rh (space group Fm-3m)", "change_of_net_moment_muB": 0.0}, "ground_state": {"method": "r²SCAN", "program": "dft", "energy_above_hull_meV_per_atom": 0, "magnetic_order": "none"}, "notes_on_the_results": {"notes": ["Of the sites that DFT relaxed, the cheapest is Rh1.", "Relaxing moves the nearest atoms: 4 B by 0.03 Å inwards; 4 Rh by 0.14 Å inwards.", "A learned potential (PET-OMat) gave DFT its first guesses, and found no other low minimum by pushing the atoms around this vacancy. Also relaxed: Rh2, 0.39 eV higher (its largest move is Rh's 0.19 Å). That comparison is only on the relaxation's coarser k-points."]}, "run_times": {"this_property": ["The learned potential PET-OMat, relaxations of a supercell with a vacancy (59 atoms, 2 defect positions): 39 s on 16 vCPUs (AMD EPYC).", "r²SCAN relaxation in a fixed cell, 3 runs (3×3×3 k-mesh): from 26 s (59 atoms, 4 steps) to 77 s (59 atoms, 5 steps) on 16 vCPUs (AMD EPYC), summing to 2.4 min.", "r²SCAN single point, 8 runs: from 16 s (20 atoms, 540 k-points) to 99 s (59 atoms, 180 k-points) on 16 vCPUs (AMD EPYC), summing to 6.7 min.", "r²SCAN single point (20 atoms, 81 k-points): 16 s on 4 vCPUs (AMD EPYC).", "Together these used 2.6 vCPU-hours.", "Its runs, timed or not, include those on the perfect crystal, but not any shared ones behind its element's energy."]}}